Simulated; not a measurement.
{"formula": "Na6Si3OS8", "space_group": "P2_1/c", "property": "relaxed structure and ground state", "method": {"name": "PBEsol", "program": "VASP 6.6.1", "in_general": "The crystal is relaxed with density functional theory in VASP, a plane-wave PAW code, using PBEsol, a GGA functional, with spin. DFT starts from a learned potential's guess (PET-MAD or PET-OMat) where that lies near the starting structure, and from the starting structure too where the guess goes far. A few collinear magnetic orders are tried wherever a moment survives, and the relaxation keeps the starting symmetry unless such an order lowers it. All this is at 0 K, for perfectly ordered crystals, without zero-point energy, spin–orbit coupling, a Hubbard U or long-range dispersion forces. VASP gives the energies, forces and stresses, and our own optimiser moves the atoms and the cell, with the stress corrected for the finite cutoff."}, "values": {"volume_Å3_per_atom": 21.78, "density_g_per_cm3": 2.1, "formation_energy_eV_per_atom": -1.208, "band_gap_eV": 3.37, "least_direct_gap_eV": 3.46, "magnetic_order": "none"}, "structure": {"cell": {"a": 6.781, "b": 14.343, "c": 17.435, "beta": 112.38}, "sites": [["Na", "4e", 0.0121, 0.0747, 0.0885], ["Na", "4e", 0.0705, 0.6519, 0.8619], ["Na", "4e", 0.1039, 0.1873, 0.3269], ["Na", "4e", 0.2745, 0.0622, 0.5286], ["Na", "4e", 0.3466, 0.5029, 0.292], ["Na", "4e", 0.4598, 0.1726, 0.9874], ["Si", "4e", 0.192, 0.6451, 0.6505], ["Si", "4e", 0.3048, 0.6431, 0.1241], ["Si", "4e", 0.4888, 0.2329, 0.1759], ["O", "4e", 0.1851, 0.7423, 0.1281], ["S", "4e", 0.0863, 0.5383, 0.1227], ["S", "4e", 0.1032, 0.1153, 0.8434], ["S", "4e", 0.2077, 0.2468, 0.0716], ["S", "4e", 0.2434, 0.677, 0.3406], ["S", "4e", 0.2888, 0.5607, 0.5735], ["S", "4e", 0.4101, 0.1412, 0.2604], ["S", "4e", 0.4186, 0.6357, 0.029], ["S", "4e", 0.4392, 0.6277, 0.7749]], "relaxed_in": "PBEsol", "starting_structure": "a measured one from the Crystallography Open Database", "before_relaxation": {"space_group": "P2_1/c", "cell": {"a": 6.801, "b": 14.341, "c": 17.514, "beta": 112.29}, "sites": [["Na", "4e", 0.0116, 0.0765, 0.0881], ["Na", "4e", 0.0699, 0.6512, 0.8616], ["Na", "4e", 0.1075, 0.186, 0.327], ["Na", "4e", 0.2742, 0.0625, 0.5278], ["Na", "4e", 0.3455, 0.5009, 0.2918], ["Na", "4e", 0.4573, 0.1704, 0.9873], ["Si", "4e", 0.1939, 0.6462, 0.6509], ["Si", "4e", 0.3045, 0.6436, 0.1243], ["Si", "4e", 0.4916, 0.2331, 0.1772], ["O", "4e", 0.186, 0.7423, 0.1277], ["S", "4e", 0.0889, 0.539, 0.1229], ["S", "4e", 0.0972, 0.1156, 0.8424], ["S", "4e", 0.2138, 0.2475, 0.0738], ["S", "4e", 0.2456, 0.6774, 0.3407], ["S", "4e", 0.2883, 0.5613, 0.5746], ["S", "4e", 0.4139, 0.1415, 0.2609], ["S", "4e", 0.4199, 0.6358, 0.0308], ["S", "4e", 0.4365, 0.6293, 0.7738]]}}, "measured": ["The calculation began from the structure of COD 7044187 (Wu et al., Dalton Trans., 2017, doi:10.1039/C7DT03125D)."], "notes_on_the_results": {"notes": ["Relaxed Na₆Si₃OS₈: space group P2_1/c, 72 atoms in the primitive cell, 21.78 Å³ per atom, 2.10 g/cm³", "Neighbours: Na1 has 6 S at 2.78 to 3.32 Å [NaS₆ octahedron, uneven bonds, angles 66 to 104°]. Na2 has 6 S (4 at 2.81 to 2.98 and 2 at 3.36 to 3.40 Å) [1 more S at 3.98 Å]. Na3 has 1 O at 2.50 Å, 5 S (4 at 2.80 to 2.98 and 1 at 3.34 Å) and 2 Si at 3.25 and 3.26 Å. Na4 has 6 S (5 at 2.83 to 3.00 and 1 at 3.37 Å) and 1 Si at 3.35 Å [NaS₆ octahedron, uneven bonds, angles 64 to 102°]. Na5 has 6 S at 2.74 to 2.94 Å [NaS₆ octahedron, angles 73 to 106°]. Na6 has 5 S at 2.83 to 2.92 Å [distorted NaS₅ square pyramid]. Si1 and Si2 have 1 O at 1.65 to 1.66 Å and 3 S at 2.08 to 2.20 Å [SiOS₃ tetrahedron, angles 104 to 117°]. Si3 has 4 S at 2.08 to 2.19 Å [SiS₄ tetrahedron, angles 105 to 118°]. O has 2 Si at 1.65 and 1.66 Å (151° apart) and 1 Na at 2.50 Å. S1 and S4 have 1 Si at 2.10 Å and 5 Na at 2.80 to 2.98 Å. S2 and S7 have 1 Si at 2.08 to 2.09 Å and 5 Na at 2.74 to 3.36 Å. S3 and S5 have 1 Si at 2.08 to 2.09 Å and 4 Na at 2.78 to 2.95 Å. S6 has 2 Si at 2.19 and 2.20 Å (105° apart) and 3 Na (1 at 2.82, 1 at 2.94 and 1 at 3.32 Å). S8 has 2 Si at 2.16 and 2.19 Å (105° apart) and 3 Na (1 at 2.88, 1 at 3.37 and 1 at 3.40 Å). The shortest Si–Si distance is 3.21 Å and Na–Na 3.54 Å.", "Formation energy: −1.208 eV per atom, from bcc Na (space group Im-3m), Si (space group Fd-3m), O₂ molecules and orthorhombic S₈ (space group Fddd).", "Magnetism: no moments survive from a start with parallel spins.", "Band gap (PBEsol): 3.37 eV, indirect, from the zone-boundary point k = (0.5, 0, 0) to Γ. The least direct gap is 3.46 eV, at Γ. Here k is in the reciprocal axes of the conventional cell."]}, "run_times": {"this_calculation": ["The learned potential PET-MAD, first guess at the structure, which DFT may not use (72 atoms): 26 s on 4 vCPUs (AMD EPYC).", "VASP, PBEsol single point, 2 runs (72 atoms): 6.5 min (4 k-points, spin-polarised, light settings) and 11 min (16 k-points) on 32 vCPUs (Intel Xeon).", "The learned potential PET-OMat, finite-difference Hessian to precondition DFT's relaxation (72 atoms): 35 s on 4 vCPUs (AMD EPYC).", "VASP, PBEsol relaxation (72 atoms, 4 k-points, 3 steps): 12 min on 32 vCPUs (Intel Xeon).", "VASP, PBEsol single point with band energies (72 atoms, 8 k-points, bands at 67 k-points): 37 min on 32 vCPUs (AMD EPYC).", "Together these used 35 vCPU-hours."]}}